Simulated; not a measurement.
{"formula": "Al2SbP", "space_group": "I-42d", "property": "vacancy", "of": {"defect": "P vacancy", "charge": 0}, "method": {"name": "r²SCAN+rVV10 supercell, relaxed in a fixed cell", "program": "dft", "known_error": "In 25 pure metals the vacancy's energy was 0.3 eV from the measured one on average and up to 1.1 eV off, and five vacancies other than O's in compounds with a gap were 0.2 to 1.1 eV too low; no alloy or metallic compound was checked, and of magnetic compounds only two oxides, whose O vacancies were 0.3 and 0.9 eV too high."}, "notes": ["It is in a supercell of 64 atoms that repeats every 11.6 Å.", "In the compound the chemical potential of P is at most its element's, and wherever it is lower, the vacancy costs less by as much.", "Only the neutral defect was calculated, though in a crystal with a gap a charged one may cost less.", "The values leave out spin–orbit coupling.", "The remaining notes are on the crystal's structure and ground state.", "The gap in r²SCAN+rVV10 is typically 20 to 30% too narrow, by our tests."], "structure": {"cell": {"a": 5.814, "c": 11.541}, "sites": [["Al", "8d", 0.2879, 0.25, 0.125], ["Sb", "4a", 0, 0, 0], ["P", "4b", 0, 0, 0.5]], "relaxed_in": "r²SCAN+rVV10", "starting_structure": "a calculated one from the Alexandria database"}, "values": {"formation_energy_with_its_atom_put_in_its_element_eV": 4.15, "the_same_with_no_atom_moved_eV": 4.78, "element_as": "black P (space group Cmce; measured enthalpies usually start from red P or else from white P, which lies higher)", "change_of_net_moment_muB": 1.0}, "ground_state": {"method": "r²SCAN+rVV10", "program": "dft", "energy_above_hull_meV_per_atom": 36, "magnetic_order": "none"}, "notes_on_the_results": {"notes": ["Relaxing moves the nearest atoms: 4 Al by 0.23 Å inwards. The distances that shorten by 0.4 Å or more, to under 3.6 Å, are 2 Al–Al from 3.81 to 3.08 Å.", "The crystal's gap in r²SCAN+rVV10 is 1.46 eV, and the vacancy leaves 1.0 electrons in it, about 0.4 eV above the valence band (from 0.1 to 0.6 eV in this cell), and 1.0 empty states in it, about 1.0 eV above the valence band (from 0.7 to 1.1 eV in this cell).", "A learned potential (PET-OMat) gave DFT its first guess, and found no other low minimum by pushing the atoms around this vacancy. From the undistorted crystal, DFT reached the same energy."]}, "run_times": {"this_property": ["The learned potential PET-OMat, relaxations of a supercell with a vacancy (63 atoms, 1 defect position): 40 s on 16 vCPUs (AMD EPYC).", "r²SCAN+rVV10 relaxation in a fixed cell, 5 runs (9 k-points): from 22 s (63 atoms, 6 steps) to 35 s (63 atoms, spin-polarised, 5 steps) on 16 vCPUs (AMD EPYC), summing to 2.4 min.", "r²SCAN+rVV10 single point, 6 runs (63 atoms, spin-polarised): from 24 s to 30 s (both of those: 9 k-points) on 16 vCPUs (AMD EPYC), summing to 2.7 min.", "r²SCAN+rVV10 single point, 2 runs (8 atoms): 6 s (72 k-points) and 12 s (128 k-points) on 4 vCPUs (AMD EPYC).", "Together these used 93 vCPU-minutes.", "Its runs, timed or not, include those on the perfect crystal, but not any shared ones behind its element's energy."]}}